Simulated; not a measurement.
{"formula": "K4RuO5", "space_group": "C2", "property": "magnetic ordering temperature, exchange couplings and magnons", "method": {"name": "r²SCAN linear response, with a classical Monte Carlo", "program": "The DFT code and UppASD 6.0.2", "known_error": "On insulators it came within a fifth of the measured ordering temperature for 10 of 16 in our first test, but within a quarter for only 3 of 11 in a second, where it gave 0.5 to 5 times the measured one."}, "notes": ["The spins are turned slightly, with all the electrons free to relax, and the energy is mapped on E = −Σ J e·e over pairs of unit vectors, so a positive J favours parallel spins.", "The response is on a k-mesh of 64 points, with 212 empty bands and a smearing of 0.05 eV.", "Moments on 4d and 5d elements, here Ru, often shrink when they're turned far, which this model leaves out. Of the insulators on which we first tested this response against measurement, only one had such spins.", "The Curie–Weiss temperature is much rougher than an ordering temperature, and can have the wrong sign where couplings compete.", "A coupling's neighbours are the number of such pairs that an atom of its first site has, on average.", "With the same couplings, quantum spins S would have mean-field and Curie–Weiss temperatures (S + 1)/S times as large as these classical ones.", "An element's sites are numbered as they come in the structure.", "The remaining notes are on the crystal's structure and ground state.", "r²SCAN can choose the wrong magnetic order, or give one to a crystal that really has none."], "caution": "Some of these results are doubtful; see the notes after them.", "structure": {"cell": {"a": 11.13, "b": 5.617, "c": 7.562, "beta": 130.65}, "sites": [["K", "4c", 0.1199, 0, 0.8308], ["K", "4c", 0.1958, 0.5366, 0.6034], ["Ru", "2a", 0, 0.4814, 0], ["O", "2a", 0, 0.1629, 0], ["O", "4c", 0.0731, 0.4926, 0.824], ["O", "4c", 0.1847, 0.6179, 0.2458]], "relaxed_in": "r²SCAN", "starting_structure": "a calculated one from the Alexandria database"}, "values": {"neel_temperature_K": 5.8, "mean_field_temperature_K": 11, "curie_weiss_temperature_K": -15, "model_keeps_the_order": true, "magnon_bandwidth_meV": 4.2, "fastest_magnon_speed_km_per_s": 2.9, "mean_spins_with_what_they_induce_μB": {"Ru": 1.97}, "chief_couplings": [{"pair": "Ru–Ru", "distance_Å": 5.62, "neighbours": 2, "spins": "parallel", "J_meV": -0.47}, {"pair": "Ru–Ru", "distance_Å": 6.23, "neighbours": 4, "spins": "opposed", "J_meV": -0.85}, {"pair": "Ru–Ru", "distance_Å": 6.42, "neighbours": 4, "spins": "parallel", "J_meV": 0.1}]}, "ground_state": {"method": "r²SCAN", "program": "dft", "energy_above_hull_meV_per_atom": 25, "magnetic_order": "antiferromagnetic"}, "notes_on_the_results": {"notes": ["In this calculation it is an insulator. The moment on O2 (0.21 μB) counts as induced, and not as a spin.", "All of one atom's couplings add up to: Ru +2.84 meV. In such a sum each counts as positive where it favours this order. The model fades them out between 7 and 14 Å, and each sum is of the faded ones, though the chief couplings are given whole. In the model, parallel spins lie 3.4 meV per spin above this order, with the structure held.", "In the model this order is stable against every small turn, so no spiral, canting or other order lies lower.", "In one direction its order has next to no stiffness, since its layers or chains are hardly coupled or since couplings cancel, and a lone layer or chain of such spins never quite orders. So the Monte Carlo's figure is only an estimate: the temperature at which the order spreads across the finite sample that was simulated, or across one of its layers. Whether and where the real crystal orders would depend on its anisotropy and on quantum fluctuations, which are left out.", "The magnons are from linear spin-wave theory without anisotropy. The long waves' speed in the slowest direction couldn't be settled.", "In our tests this response put near neighbours' couplings up to about 4 meV too far in favour of the order that it started from. With couplings as weak as these, that can decide whether the order is stable, and raise its temperature and its magnons' energies and speeds.", "The remaining notes are on the crystal's structure and ground state.", "The crystal's relaxation began in space group I4 with 10 atoms in the primitive cell, and didn't keep that symmetry.", "The crystal lies 25 meV per atom above another structure of this formula, one built by analogy with a form of K₄MoO₅, in space group P-1.", "Without a U, the gap in r²SCAN of a compound with moments on an open d shell can be several times too narrow.", "The ground state leaves out spin–orbit coupling, which is strong on Ru, and can change or remove the moments, and with them the order and any gap."]}, "run_times": {"this_property": ["r²SCAN single point (20 atoms, 50 k-points, spin-polarised, light settings): 18 s on 16 vCPUs (Intel Xeon).", "r²SCAN single point with exchange couplings (20 atoms, 64 k-points, spin-polarised): 4.0 min on 16 vCPUs (AMD EPYC).", "UppASD, classical Heisenberg Monte Carlo temperature scan with the model's ground state and spin waves (2 spins and 64 couplings per cell, supercells of some thousands of spins): 21 s on 16 vCPUs (Intel Xeon).", "Together these used 74 vCPU-minutes."]}}